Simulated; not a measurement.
{"formula": "Rh4Si3As", "space_group": "Pm", "property": "plasma frequency and Fermi velocity", "method": {"name": "r²SCAN", "program": "The DFT code and BoltzTraP2 26.3.1", "known_error": "In our tests on 28 metals, its plasma frequencies missed the measured ones by 13% in the median and were mostly too high, most of all in the magnets Fe and FeSn, at 1.7 and 2.6 times the measured."}, "notes": ["BoltzTraP2 interpolated the bands from 496 irreducible k-points. The sums over the Fermi surface are at 300 K, without spin–orbit coupling. The plasma frequency is Drude's, unscreened. All electrons are taken to have one mean free path λ, which isn't calculated. Correlations that make electrons heavier are left out."], "values": {"plasma_frequency_eV": 3.4, "rms_fermi_velocity_1e5_m_per_s": 5.84, "resistivity_times_mean_free_path_1e-16_ohm_m2": 26.5, "lowest_plasma_frequency_eV": 1.65, "highest_plasma_frequency_eV": 5.16, "resistivity_times_mean_free_path_along_best_axis_1e-16_ohm_m2": 12.4, "resistivity_times_mean_free_path_along_worst_axis_1e-16_ohm_m2": 84.7}, "structure": {"cell": {"a": 5.501, "b": 3.333, "c": 6.219, "beta": 90.12}, "sites": [["Rh", "1a", 0, 0, 0], ["Rh", "1a", 0.4958, 0, 0.9009], ["Rh", "1b", 0.5001, 0.5, 0.4899], ["Rh", "1b", 1.002, 0.5, 0.3968], ["Si", "1a", 0.1943, 0, 0.6205], ["Si", "1a", 0.6804, 0, 0.2623], ["Si", "1b", 0.3186, 0.5, 0.1284], ["As", "1b", 0.821, 0.5, 0.7649]], "relaxed_in": "r²SCAN", "starting_structure": "a calculated one from the Open Quantum Materials Database"}, "ground_state": {"method": "r²SCAN", "program": "dft", "energy_above_hull_meV_per_atom": 22, "magnetic_order": "none"}, "notes_on_the_results": {"notes": ["The plasma frequency is 5.16 eV along b, 2.33 along c and 1.65 along a, with a root mean square of 3.40. On their own k-mesh, these sums have 0.19 states per eV and atom at the Fermi level.", "The resistivity times λ is 12.4 × 10⁻¹⁶ Ω m² along b, 47.8 along c and 84.7 normal to the bc plane, with a harmonic mean of 26.5."]}, "run_times": {"this_property": ["r²SCAN single point with band energies, 3 runs (8 atoms, 400 k-points): from 29 s (bands at 320 k-points) to 57 s (bands at 496 k-points) on 4 vCPUs (Intel Xeon), summing to 2.2 min.", "BoltzTraP2, band interpolation and Boltzmann transport, 2 runs (8 atoms, 4 bands): 5 s (171 irreducible k-points) and 6 s (496 irreducible k-points) on 4 vCPUs (AMD EPYC).", "Together these used 9.4 vCPU-minutes."]}}